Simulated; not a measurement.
{"formula": "Na3Li(SO4)2·6H2O", "space_group": "R3c", "property": "relaxed structure and ground state", "method": {"name": "optB86b-vdW", "program": "VASP 6.6.1", "in_general": "The crystal is relaxed with density functional theory in VASP, a plane-wave PAW code, using optB86b-vdW, a nonlocal van der Waals functional, with spin. DFT starts from a learned potential's guess (PET-MAD or PET-OMat) where that lies near the starting structure, and from the starting structure too where the guess goes far. A few collinear magnetic orders are tried wherever a moment survives, and the relaxation keeps the starting symmetry unless such an order lowers it. All this is at 0 K, for perfectly ordered crystals, without zero-point energy, spin–orbit coupling or a Hubbard U. VASP gives the energies, forces and stresses, and our own optimiser moves the atoms and the cell, with the stress corrected for the finite cutoff."}, "values": {"volume_Å3_per_atom": 9.61, "density_g_per_cm3": 2.03, "formation_energy_eV_per_atom": -1.431, "band_gap_eV": 5.28, "least_direct_gap_eV": 5.28, "magnetic_order": "none"}, "structure": {"cell": {"a": 8.403, "c": 30.178}, "sites": [["Na", "18b", 0.029, 0.2624, 0], ["Li", "6a", 0, 0, 0.2609], ["H", "18b", 0.002, 0.3254, 0.8748], ["H", "18b", 0.0357, 0.4368, 0.4589], ["H", "18b", 0.0999, 0.3389, 0.4246], ["H", "18b", 0.1492, 0.4575, 0.2399], ["S", "6a", 0, 0, 0.1489], ["S", "6a", 0, 0, 0.3985], ["O", "6a", 0, 0, 0.1974], ["O", "6a", 0, 0, 0.448], ["O", "18b", 0.0634, 0.1907, 0.3815], ["O", "18b", 0.1209, 0.4274, 0.2082], ["O", "18b", 0.1438, 0.4276, 0.4497], ["O", "18b", 0.1842, 0.4853, 0.298]], "relaxed_in": "optB86b-vdW", "starting_structure": "a calculated one from the Open Quantum Materials Database", "before_relaxation": {"space_group": "R3c", "cell": {"a": 8.251, "c": 29.656}, "sites": [["Na", "18b", 0.03, 0.2608, 0], ["Li", "6a", 0, 0, 0.2619], ["H", "18b", 0.0055, 0.3261, 0.8746], ["H", "18b", 0.0327, 0.4371, 0.4593], ["H", "18b", 0.0995, 0.3383, 0.4242], ["H", "18b", 0.1503, 0.4543, 0.2407], ["S", "6a", 0, 0, 0.1489], ["S", "6a", 0, 0, 0.3978], ["O", "6a", 0, 0, 0.198], ["O", "6a", 0, 0, 0.4479], ["O", "18b", 0.0655, 0.1936, 0.3806], ["O", "18b", 0.121, 0.4247, 0.2082], ["O", "18b", 0.1422, 0.4257, 0.4503], ["O", "18b", 0.1828, 0.4827, 0.2978]]}}, "notes_on_the_results": {"notes": ["Relaxed Na₃Li(SO₄)₂·6H₂O: space group R3c, 64 atoms in the primitive cell, 9.61 Å³ per atom, 2.03 g/cm³", "Neighbours: Na has 6 O at 2.35 to 2.62 Å [NaO₆ octahedron, uneven bonds, angles 78 to 104°]. Li has 4 O (1 at 1.91 and 3 at 1.95 Å) [LiO₄ tetrahedron]. H1, H2 and H4 have 1 O at 0.99 Å, and face 1 O at 1.77 to 1.90 Å (O–H···O 163 to 174°). H3 has 1 O at 1.00 Å, and faces 1 O at 1.72 Å (O–H···O 170°). S1 and S2 have 4 O at 1.47 to 1.50 Å. O1 has 1 S at 1.47 Å and 1 Li at 1.91 Å. O2 has 1 S at 1.49 Å and 3 Na at 2.62 Å. O3 and O6 have 1 S at 1.50 Å and 1 Na at 2.35 to 2.49 Å. O4 has 2 H at 0.99 Å (104° apart) and 2 Na at 2.36 and 2.37 Å (Na–O–Na 100°). O5 has 2 H at 0.99 and 1.00 Å (105° apart), 1 Li at 1.95 Å and 1 Na at 2.42 Å. The shortest Na–Na distance is 3.63 Å and Na–Li 3.76 Å.", "Formation energy: −1.431 eV per atom, from bcc Na (space group Im-3m), bcc Li (space group Im-3m), H₂ molecules, orthorhombic S₈ (space group Fddd) and O₂ molecules.", "Magnetism: no moments survive from a start with parallel spins.", "Band gap (optB86b-vdW): 5.28 eV, direct, at Γ."]}, "run_times": {"this_calculation": ["The learned potential PET-MAD, first guess at the structure, which DFT may not use (64 atoms): 16 s on 4 vCPUs (Intel Xeon).", "VASP, optB86b-vdW single point, 2 runs (64 atoms): 3.3 min (16 k-points, spin-polarised, light settings) and 3.9 min (36 k-points) on 32 vCPUs (AMD EPYC).", "The learned potential PET-OMat, finite-difference Hessian to precondition DFT's relaxation (64 atoms): 18 s on 4 vCPUs (Intel Xeon).", "VASP, optB86b-vdW relaxation (64 atoms, 16 k-points, 5 steps): 8.2 min on 32 vCPUs (Intel Xeon).", "VASP, optB86b-vdW single point with band energies, 2 runs (64 atoms, 25 k-points): 3.4 min (bands at 4 k-points) and 7.1 min (bands at 30 k-points) on 32 vCPUs (Intel Xeon).", "Together these used 14 vCPU-hours."]}}